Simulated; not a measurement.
{"formula": "PrAlH6", "space_group": "R-3m", "property": "infrared spectrum", "method": {"name": "r²SCAN, from the harmonic vibrations at Γ and the Born charges", "program": "our DFT code", "known_error": "In our tests of r²SCAN on 200 measured infrared and Raman lines of 41 crystals, half of the frequencies were within 1.6% and nine in ten within 7%, soft ones worst, but no intensity was compared with a measurement; none of those tests used our PAW files with 4f in the core."}, "notes": ["By symmetry, the optical modes are 2A1g + 3Eg, seen in Raman spectra alone; 3A2u + 4Eu, seen in infrared spectra alone; and A1u + A2g, seen in neither.", "Only a few kinds of bond are examined in naming a mode's motion, so it may also stretch others.", "The lines are at their harmonic, transverse frequencies, and a negative one is imaginary. Stability away from Γ wasn't calculated. Intensities are areas, averaged over directions and for a mole of the formula as it's written. A relative one has the largest as 100, and is null where symmetry forbids the line. Brackets give the direction of the field that is absorbed. Only the main shares of the kinetic energy are given.", "The remaining notes are on the crystal's structure and ground state.", "Pr is calculated as trivalent, with its 4f electrons held in the core, so their moment and levels are left out. Its PAW file is pslibrary's, regenerated with an added f projector that was set by agreement with VASP.", "The gap in r²SCAN is usually too narrow, but the 4f levels that are left out, above all Pr's and Tb's, can really lie inside a wide gap, and make the real one narrower still."], "caution": "Some of these results are doubtful; see the notes after them.", "structure": {"cell": {"a": 6.474, "c": 6.234}, "sites": [["Pr", "3a", 0, 0, 0], ["Al", "3b", 0, 0, 0.5], ["H", "18h", 0.1186, 0.8814, 0.6747]], "relaxed_in": "r²SCAN", "starting_structure": "a calculated one from the Materials Project"}, "values": {"infrared_active_lines": 7, "strongest_line_cm-1": null, "as_calculated_for_the_unstable_structure": {"strongest_line_cm-1": 757, "its_intensity_km_per_mol": 7200, "total_intensity_km_per_mol": 25028, "highest_polar_longitudinal_frequency_cm-1": 1582, "lines": [{"frequency_cm-1": -137, "symmetry": "A2g", "relative_intensity": null, "raman_active": false, "kinetic_energy": "H 100%", "motion": "turns AlH₆ groups"}, {"frequency_cm-1": 181, "symmetry": "Eu (⊥ c)", "relative_intensity": 10, "raman_active": false, "kinetic_energy": "Al 71%, Pr 19%", "motion": "shifts AlH₆ groups"}, {"frequency_cm-1": 284, "symmetry": "A2u (∥ c)", "relative_intensity": 11, "raman_active": false, "kinetic_energy": "Al 65%, Pr 19%, H 17%", "motion": "shifts AlH₆ groups"}, {"frequency_cm-1": 670, "symmetry": "Eu (⊥ c)", "relative_intensity": 100, "raman_active": false, "kinetic_energy": "H 89%", "motion": "bends AlH₆ groups"}, {"frequency_cm-1": 757, "symmetry": "A2u (∥ c)", "relative_intensity": 100, "raman_active": false, "kinetic_energy": "H 81%, Al 19%", "motion": "bends AlH₆ groups"}, {"frequency_cm-1": 787, "symmetry": "A1u", "relative_intensity": null, "raman_active": false, "kinetic_energy": "H 100%", "motion": "bends AlH₆ groups"}, {"frequency_cm-1": 789, "symmetry": "Eg", "relative_intensity": null, "raman_active": true, "kinetic_energy": "H 100%", "motion": "turns AlH₆ groups"}, {"frequency_cm-1": 882, "symmetry": "Eu (⊥ c)", "relative_intensity": 29, "raman_active": false, "kinetic_energy": "H 100%", "motion": "bends AlH₆ groups"}, {"frequency_cm-1": 1006, "symmetry": "Eg", "relative_intensity": null, "raman_active": true, "kinetic_energy": "H 100%", "motion": "bends AlH₆ groups"}, {"frequency_cm-1": 1117, "symmetry": "A1g", "relative_intensity": null, "raman_active": true, "kinetic_energy": "H 100%", "motion": "bends AlH₆ groups"}, {"frequency_cm-1": 1411, "symmetry": "Eu (⊥ c)", "relative_intensity": 89, "raman_active": false, "kinetic_energy": "H 98%", "motion": "stretches Al–H antisymmetrically"}, {"frequency_cm-1": 1474, "symmetry": "Eg", "relative_intensity": null, "raman_active": true, "kinetic_energy": "H 100%", "motion": "stretches Al–H antisymmetrically"}, {"frequency_cm-1": 1535, "symmetry": "A2u (∥ c)", "relative_intensity": 9, "raman_active": false, "kinetic_energy": "H 99%", "motion": "stretches Al–H antisymmetrically"}, {"frequency_cm-1": 1713, "symmetry": "A1g", "relative_intensity": null, "raman_active": true, "kinetic_energy": "H 100%", "motion": "stretches Al–H symmetrically"}]}}, "ground_state": {"method": "r²SCAN", "program": "our DFT code", "energy_above_hull_meV_per_atom": 0, "magnetic_order_without_4f_moments": "none"}, "notes_on_the_results": {"notes": ["The second strongest line, at 670 cm⁻¹, is 100% as strong as the strongest, so a small error could make them change places. No line or strength counts as a value, since the structure is unstable.", "The Born charges, as means over directions and each element's atoms, are 4.22 for Pr, 2.45 for Al and −1.11 for H. A line's dipole needn't follow from the mean Born charges, since their principal values run from −1.54 to −0.62 for H.", "An imaginary frequency means that in r²SCAN the crystal would distort along that vibration. Moving the atoms along the vibration at 137i cm⁻¹ would lower the space group to R-3."]}, "run_times": {"this_property": ["Our DFT code, r²SCAN DFPT Γ-point phonons, permittivity and Born charges with their ground state (8 atoms, 128 k-points, 128-point k-mesh for the field's response in a reduced basis, 768-point k-mesh for the sum of the electric susceptibility): 76 s on 4 vCPUs (Intel Xeon)."]}}